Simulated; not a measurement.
{"formula": "MgGeN2", "space_group": "Pna2_1", "property": "doping limits", "method": {"name": "r²SCAN supercells of the charged native defects, at one k-point, corrected for their size, and set against HSE06's band edges", "program": "VASP 6.6.1, with our DFT code for the band edges and the permittivity, and pydefect 0.10.1 for the correction", "known_error": "Where two crystals' limits differed by 0.75 eV or more, the one with the lower value had reached the higher measured carrier density in 26 of 26 p-type pairs, mostly against three oxides, and 36 of 47 n-type ones, and in wide gaps the limits can be too hopeful by 0.7 eV or more."}, "notes": ["The limits are from vacancies of Mg, Ge and N; interstitial Mg, Ge and N; the antisites N on Mg, N on Ge, Mg on N, Ge on N, Ge on Mg and Mg on Ge. Net charges are in brackets, with any spin. With its electrons paired, each is taken at its usual charges, or, if it has none, at growing charges of both signs, up to one that is too great for it, and beyond 4 only as far as its ions' full charges lead. Unpaired electrons are tried where one of those states has a level for them. A listed state needn't be the defect's stable one anywhere in the gap, and at a high charge may include carriers that the host traps beside it. The supercell has 64 atoms, and its images lie 10.0 Å apart. There, at one mean-value k-point, away from Γ, VASP relaxed 139 defect structures with PBEsol, and then, with r²SCAN, each defect's best at each charge that it held. A relaxation stops, often at its first step in the second functional, once it is predicted to gain under 4 meV more in the first or 8 meV in the second, and that gain is counted. One that runs out of steps may have up to 50 meV left. The size correction (after Kumagai and Oba) uses a static permittivity of 8.0 to 9.4 by axis.", "A limit is the Fermi level at which the first of these native defects costs nothing, and says nothing of whether a dopant dissolves or is shallow.", "The remaining notes are on the crystal's structure and ground state.", "The gap in r²SCAN is typically 20 to 30% too narrow, by our tests."], "structure": {"cell": {"a": 5.497, "b": 6.606, "c": 5.171}, "sites": [["Mg", "4a", 0.0849, 0.1234, 0], ["Ge", "4a", 0.0736, 0.6258, 0.0078], ["N", "4a", 0.0598, 0.6066, 0.3673], ["N", "4a", 0.1006, 0.1439, 0.406]], "relaxed_in": "r²SCAN", "starting_structure": "a calculated one from the Materials Project"}, "values": {"host_band_gap_eV": 4.14, "p_type_limit_above_valence_band_eV": 1.12, "n_type_limit_below_conduction_band_eV": 0.68, "growth_for_these_limits": "the best for each doping"}, "ground_state": {"method": "r²SCAN", "program": "our DFT code", "energy_above_hull_meV_per_atom": 0, "magnetic_order": "none"}, "notes_on_the_results": {"notes": ["Aligned by the mean electrostatic potential, HSE06's valence-band top lies 0.58 eV below r²SCAN's, and its conduction-band bottom 0.18 eV above r²SCAN's, whose gap is 3.38 eV with the supercell's settings. The chemical potentials are bounded by the crystal's competing phases, calculated in our DFT code with r²SCAN at 0 K, and by N₂ at 1000 K and 1 bar, with free energies from CODATA and the NIST-JANAF tables. Any lower form of its own formula is ignored.", "p-type limit: 1.12 eV, counted from the valence-band top into the gap. With the Fermi level there, Ge on Mg (2+) costs nothing. This is in the growth that favours p-type doping most, with chemical potentials, counted from the elements at 0 K, of −0.85 eV for Mg, −0.03 eV for Ge and −1.03 eV for N, in equilibrium with N₂ gas at 1000 K and 1 bar and solid Mg₃N₂ from the Materials Project.", "In that growth, with the Fermi level at the valence-band top, the formation energies, in the order in which the donors would pin it, are −2.25 eV for Ge on Mg (2+), −1.61 eV for Mg on N (3+), −0.87 eV for the N vacancy (2+, spin 1/2), −1.28 eV for the N vacancy (3+), −0.75 eV for interstitial Mg (2+), −1.35 eV for Mg on N (4+, spin 1/2), −0.34 eV for the N vacancy (+), −1.11 eV for Ge on N (5+), −0.75 eV for Mg on N (5+), −0.15 eV for Ge on N (4+, spin 1/2), 0.25 eV for Mg on N (2+, spin 1/2), 0.70 eV for Ge on N (3+), 1.04 eV for interstitial Ge (4+), 1.83 eV for interstitial Ge (3+, spin 1/2), 2.55 eV for interstitial N (3+), 1.00 eV for Ge on Mg (+, spin 1/2), 2.23 eV for Ge on N (2+, spin 1/2), 2.59 eV for interstitial N (2+, spin 1/2), 2.61 eV for interstitial Ge (2+), 5.79 eV for N on Mg (4+, spin 1/2), 5.63 eV for N on Mg (3+), 2.81 eV for Mg on N (+), 2.99 eV for Ge on N (+, spin 1), 6.20 eV for N on Mg (2+, spin 1/2), 3.54 eV for interstitial N (+), 5.38 eV for interstitial Ge (+, spin 1/2), 6.39 eV for N on Ge (+) and 6.62 eV for N on Mg (+). Where a defect costs more at a greater charge, by these energies it never takes that charge with the Fermi level in the gap. Ge on Mg (2+) has 4 N at 1.91 to 1.94 Å, where Mg had 4 N at 2.07 to 2.11 Å.", "n-type limit: 0.68 eV, counted from the conduction-band bottom into the gap. With the Fermi level there, Mg on Ge (2−) costs nothing. This is in the growth that favours n-type doping most, with chemical potentials, counted from the elements at 0 K, of −0.88 eV for Mg, 0.00 eV for Ge and −1.03 eV for N, in equilibrium with elemental Ge and N₂ gas at 1000 K and 1 bar.", "In that growth, with the Fermi level at the conduction-band bottom, the formation energies, in the order in which the acceptors would pin it, are −1.36 eV for Mg on Ge (2−), 1.23 eV for the Mg vacancy (2−), 4.21 eV for the Ge vacancy (4−), 1.07 eV for Mg on Ge (−, spin 1/2), 2.54 eV for the N vacancy (2−, spin 1/2), 3.98 eV for the N vacancy (3−, spin 1), 4.27 eV for the Ge vacancy (3−, spin 1/2), 7.27 eV for N on Mg (5−), 1.59 eV for the N vacancy (−), 5.02 eV for interstitial N (3−), 6.97 eV for N on Mg (4−, spin 1/2), 6.18 eV for N on Mg (3−), 11.54 eV for N on Ge (5−), 9.30 eV for N on Ge (4−, spin 1/2), 5.09 eV for interstitial N (2−, spin 1/2), 7.68 eV for N on Ge (3−), 5.68 eV for N on Mg (2−, spin 1/2), 8.68 eV for Mg on N (3−), 3.32 eV for Ge on N (−), 6.95 eV for N on Ge (2−, spin 1/2), 3.54 eV for the Mg vacancy (−, spin 1/2), 3.73 eV for interstitial N (−), 6.66 eV for N on Mg (−), 7.12 eV for N on Ge (−) and 7.46 eV for Mg on N (−). Where a defect costs more at a greater charge, by these energies it never takes that charge with the Fermi level in the gap. Mg on Ge (2−) has 4 N at 2.01 Å, where Ge had 4 N at 1.86 Å.", "HSE06 often falls short in a gap this wide. DD-RSH-CAM, a hybrid whose exact exchange follows the crystal's screening in r²SCAN, puts the band edges 4.9 eV apart, by our DFT code and without spin–orbit coupling. With its edges in place of HSE06's, the same defects would give a p-type limit of 1.67 eV and an n-type limit of 0.85 eV. In our tests on four oxides and nitrides, published n-type limits lay within about 0.2 eV of DD-RSH-CAM's, and three p-type ones between the two hybrids'.", "N on Ge (3+), N on Ge (2+), Ge on N (7+) and Ge on N (6+) are left out, since each doesn't hold that charge here, and takes electrons from the valence band or from distant atoms. N on Ge (7−), N on Ge (6−), Mg on N (2−), Ge on N (3−) and Ge on N (2−) are left out, since each doesn't hold that charge here, and gives electrons to the conduction band or to distant atoms. Whether a defect holds a charge was tested only in PBEsol or r²SCAN, so a state that is left out might be held with the Fermi level between r²SCAN's band edge and HSE06's.", "The remaining notes are on the crystal's structure and ground state.", "An estimate puts this formula's other structure higher. It rests on a stored DFT result in our DFT code's r²SCAN+rVV10, shifted by a fit to the scale of our DFT code's r²SCAN. Only the shift depends on a structure that a learned potential relaxed."]}, "run_times": {"this_property": ["Our DFT code, r²SCAN single point (16 atoms, 54 k-points): 16 s on 4 vCPUs (AMD EPYC).", "Our DFT code, HSE06 single point with band energies (16 atoms, 36 k-points, bands at 1 k-point): 32 s on 16 vCPUs (Intel Xeon).", "Our DFT code, r²SCAN single point with band energies (16 atoms, 108 k-points, bands at 4 k-points): 24 s on 4 vCPUs (AMD EPYC).", "Our DFT code, r²SCAN DFPT Γ-point phonons, permittivity and Born charges with their ground state (16 atoms, 54 k-points, 54-point k-mesh for the density and further k-points of its own for the field's response): 37 s on 16 vCPUs (AMD EPYC).", "pydefect, finite-size charge corrections, 195 runs: 2 to 3 s each on 4 vCPUs, summing to 7.1 min.", "Our DFT code, r²SCAN DFPT permittivity and Born charges with their ground state (16 atoms, 54 k-points, 54-point k-mesh for the density and further k-points of its own for the field's response): 29 s on 16 vCPUs (Intel Xeon).", "Our DFT code, RPA@r²SCAN dielectric matrix at one q-point with its ground state (16 atoms, 2 k-points, 783 empty bands, 150 eV screening cutoff): 13 s on 16 vCPUs (AMD EPYC).", "Our DFT code, DD-RSH-CAM single point (16 atoms, 36 k-points): 28 s on 16 vCPUs (AMD EPYC).", "Our DFT code, DD-RSH-CAM's screened stand-in single point with band energies (16 atoms, 36 k-points, bands at 1 k-point): 35 s on 16 vCPUs (AMD EPYC).", "Its runs, timed or not, include those on the perfect crystal, and any on an element, but not those behind its hull of competing phases."]}}